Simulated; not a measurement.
{"formula": "Ti5Co", "space_group": "Cmcm", "property": "magnetic ground state among collinear orders", "method": {"name": "r²SCAN", "program": "dft", "known_error": "On metals of V to Ni other than oxides and halides in our tests, it told rightly whether a magnet has a net moment or is an antiferromagnet in 82 of 96, made strong magnets' net moments 14% too large on average, and gave moments to 13 of 22 that have no magnetic order. Its competing phases and elements may have used any of our builds. Put on one zero, their energies agreed within 0.13 meV per atom in nine of ten, but about one magnetic run in fifty ended in another state."}, "notes": ["r²SCAN puts the magnetic metals Cr, Fe and Co too low in energy beside many of their compounds, so one that has been made can seem unstable, most of all where that element is among its competing phases."], "values": {"magnetic_order": "none", "kind_of_order_is_decided_in_this_method": true, "net_moment_μB_per_formula_unit": 0.0}, "structure": {"cell": {"a": 5.442, "b": 8.091, "c": 8.665}, "sites": [["Ti", "4a", 0, 0, 0], ["Ti", "8f", 0, 0.3434, 0.0617], ["Ti", "8g", 0.2374, 0.611, 0.25], ["Co", "4c", 0, 0.8582, 0.25]], "relaxed_in": "r²SCAN", "starting_structure": "a calculated one from the Open Quantum Materials Database"}, "ground_state": {"method": "r²SCAN", "program": "dft", "energy_above_hull_meV_per_atom": 93}, "notes_on_the_results": {"notes": ["No lower state came from starting with parallel or opposed spins."]}}